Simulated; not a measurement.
{"step": "Ti(HF)(NH)* → Ti(NH)* + HF*", "face": "TiN(100)", "about": "Part of a network of reactions for the thermal atomic layer deposition of TiN on itself. The slab was cut from the crystal at rev-vdW-DF2's lattice (a = 4.230 Å), and is 6.4 Å thick, with its lowest 50% of atoms held and N and Ti outermost. In rev-vdW-DF2 it had the lowest surface energy of 6 endings with the film's own formula, of 6 low-index faces that aren't polar, each in its smallest cell. In rev-vdW-DF2's tests of this slab with Cl, CO and an adatom, a finer k-mesh than the energies' moved an energy of adsorption by up to 0.03 eV (1.4%), a wider cell (where the site was the same) by 0.010 eV (0.5%), and more held layers by 0.12 eV (6.2%), where the percentages are of those energies' mean size. Its low work function can bring the program's warning of density in the vacuum, but 7.5 Å more vacuum moved the energies of NH₃, NH₂ and Br by under 0.001 eV (0.1% of their binding). Vibrations are taken on a rigid slab, so by the reduced mass the stretch of a bond to one of its N, other than H's, can be a quarter or more too low.", "method": "Plane-wave PAW DFT in our DFT code. rev-vdW-DF2 made the structures and vibrations, from starts that learned potentials proposed, and r²SCAN+rVV10, optB88-vdW and RPBE are single points on those structures. optB88-vdW is close kin to rev-vdW-DF2, so their agreement shows little, and RPBE has no dispersion, so it binds large fragments too weakly. A star marks what is adsorbed. Each fragment is alone in its cell on a clean face, where a film that grows is crowded and rough. Energies are electronic, with no zero-point energy unless they say so. The slab is Ti48N48, with its lowest 48 atoms held, in a cell of 1.07 nm² by 27.5 Å, with a dipole correction. Its k-mesh is 2×2 shifted for structures and 3×3 for energies, which are extrapolated from a Gaussian smearing of 0.2 eV. Each energy had a search for lower electronic states. rev-vdW-DF2's also tested for a magnet, and the other methods have spin only where it found one. Wavenumbers are with the slab held still, so by the reduced mass the stretch of a bond to one of its atoms is too low, by up to about half where that atom is much the lighter. Reactants and products are each at their lowest found, and apart, from runs that aren't among those timed here. Atoms count as bonded within 1.22 times the sum of their covalent radii plus 0.1 Å, and hollows of different stacking aren't told apart.", "search": "The learned potential PET-MAD began 36 scans and 80 guesses with the bonds half made, and refined the lowest, which it also tried at 24 other places. Another learned potential climbed from 32 copies of the lowest tops. DFT tried 2 of the lowest paths, and a lower one may exist. Moves between sites and conformers are taken to be faster than the step. One calculator jumped between all these structures, which is the likely cause of any warning on its trajectory's energy.", "known_errors": ["Against 15 barriers of small molecules on Ru, Rh, Ir and NiAl, derived from measurements (three are those of functionals that match molecular beams, one of them RPBE), the mean absolute error was 0.41 eV (46% of the mean size) in rev-vdW-DF2, 0.50 (55%) in r²SCAN+rVV10, 0.35 (39%) in optB88-vdW and 0.16 (18%) in RPBE. On average rev-vdW-DF2 put the 7 from the gas 0.56 eV (77%) too low, the 5 splittings on the surface 0.29 eV (31%) too low and the 3 recombinations 0.28 eV (22%) too high. In rev-vdW-DF2, 29 differences between them of over 0.2 eV (0.87 on average) were 58% off, and 86% had the right sign. So rev-vdW-DF2 missed our pass mark (0.2 eV and 25%, with differences under 50% off and 85% right in sign). RPBE met it. Trends between faces are barely tested. No measured case had a halogen, a precursor or a large ligand, or was on Mo or a silicide.", "In all 26 whole reactions that were checked against tabulated enthalpies (of metal halides, carbonyls and RuO₄), all four methods put the way from the gaseous precursor to the film too far uphill, by a mean 1.6 to 1.9 eV a molecule (47% to 57% of the mean size). Their spread doesn't show this error, and how it's shared among the steps is unknown.", "A random 162 steps were searched again on PET-MAD alone, about three times as hard and from another seed. In rev-vdW-DF2 its top was over 0.1 eV lower (about 14% of a typical barrier) in 24, and that much higher in 11. Only 10 of the lower ones were converged saddles that lead to the products, and those were at most 0.5 eV lower.", "As a test of the program alone, VASP made r²SCAN+rVV10 single points on the same structures for 1099 steps of smaller fragments without spin. Its barriers differed from our DFT code's by a mean 0.004 eV (0.6% of their mean size), and by at most 0.03."], "outcome": "On the lowest proposed path DFT couldn't converge this step's saddle, so the barrier is only an estimate, which may be too high or too low. The top is no stationary point: DFT relaxed it with its reacting coordinates held where PET-MAD's path was highest, and with springs on any other bond within the adsorbate that was about to part. ", "in_rev-vdW-DF2": {"apart": {"Ti(NH)*": "Ti to 1 N and 4 Ti; N to 1 Ti"}, "along_the_path": {"top": {"eV_against_the_top_on_the_structures_mesh": 0.0, "parting_Ti1–F2_Å": 4.66, "bonded": "Ti to 1 N and 4 Ti; N to 1 Ti"}}, "at_the_top": {"bonds_to_the_slab_Å": {"Ti1–N(s)": [1.91], "Ti1–Ti(s)": [2.81, 2.99, 3.0, 3.11], "N4–Ti(s)": [2.07]}, "own_bonds_Å": {"F2–H3": 0.93, "Ti1–N4": 1.8, "N4–H5": 1.02}, "bader_charge_e": 0.03, "bader_charges_e": {"Ti1": 1.02, "F2": -0.7, "H3": 0.69, "N4": -1.33, "H5": 0.36}, "work_function_eV": {"clean": 3.17, "with_it": 2.55}, "d_band_centre_of_the_bonded_atoms_when_clean_eV": 0.79, "largest_move_of_a_slab_atom_Å": 0.2, "wavenumbers_cm-1": "70i 19i 15 21 49 81 136 143 212 295 326 459 742 3432 3944", "structure_Å": "Ti1 0.00 0.00 1.95; F2 0.32 -1.10 6.46; H3 0.60 -1.18 7.34; N4 -0.34 1.76 2.09; H5 -0.51 2.52 2.76; Ti(s) -2.12 -0.55 -0.08; Ti(s) -0.39 2.03 0.04; Ti(s) 2.19 0.31 -0.08; Ti(s) 0.47 -2.26 -0.13; N(s) 0.03 -0.12 0.04"}}, "notes": ["Ti(HF)(NH)* has no energy, as it relaxed to TiH(NH)F*.", "HF* has no energy, as it relaxed to F* + H*."], "run_times": ["a search for a fragment's poses with the learned potential PET-MAD (101 atoms): 796 s on 16 vCPUs (Intel Xeon).", "a search for a step's saddles with the learned potential PET-MAD (101 atoms): 4,485 s on 16 vCPUs (Intel Xeon).", "rev-vdW-DF2 search for a saddle and its ends in our DFT code, with the learned potential PET-MAD choosing the steps (101 atoms): 2,843 s on 16 vCPUs (Intel Xeon).", "rev-vdW-DF2 relaxation of a slab in our DFT code (96 atoms): 72 s on 16 vCPUs (Intel Xeon).", "rev-vdW-DF2 single point on a slab in our DFT code, with a search for lower electronic states, 3 runs (96 to 101 atoms): 30 to 1,072 s each on 16 vCPUs (AMD EPYC, Intel Xeon).", "r²SCAN+rVV10 single point on a slab in our DFT code, with a search for lower electronic states, 2 runs (96 to 101 atoms): 222 to 425 s each on 16 vCPUs (AMD EPYC, Intel Xeon).", "optB88-vdW single point on a slab in our DFT code, with a search for lower electronic states, 2 runs (96 to 101 atoms): 52 to 61 s each on 16 vCPUs (AMD EPYC).", "RPBE single point on a slab in our DFT code, with a search for lower electronic states, 2 runs (96 to 101 atoms): 116 to 204 s each on 16 vCPUs (Intel Xeon).", "searches for saddles and their ends with a learned potential, and not DFT (101 atoms): 37 s on one shared H100.", "rev-vdW-DF2 force constants of an adsorbate by finite differences in our DFT code (101 atoms): 1,627 s on 16 vCPUs (AMD EPYC)."]}